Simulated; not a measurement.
{"formula": "AuCrO2", "space_group": "R-3m", "property": "refractive index and optical absorption", "method": {"name": "r²SCAN+U by independent particles, moved to HSE06's gap, without excitons, local fields, phonons or spin–orbit coupling", "program": "dft", "known_error": "We have no test on magnets, and in our tests on 54 other crystals with direct gaps over 1.2 eV, it missed the refractive index measured below the gap by 3% on average."}, "notes": ["In a magnet one shift for all transitions is crude, and those within an ion's own shell, which colour many such crystals, are missing.", "Spin–orbit coupling, which is left out, narrows the band gap by an estimated 0.12 eV, and may move the onsets by as much.", "The onsets share the error of HSE06's gap. In our tests on 44 magnetic insulators of 3d metals, HSE06 missed the measured gap, mostly an edge of absorption, by 0.7 eV on average, and was usually too wide.", "The remaining notes are on the crystal's structure and ground state.", "In our tests on oxides, the gap in r²SCAN with a U missed measured ones by 0.5 eV on average, and was about as often too wide as too narrow.", "With spin–orbit coupling a gap in r²SCAN+U is usually too narrow, so it needn't be nearer the real one than the gap without.", "r²SCAN+U can choose the wrong magnetic order, or give one to a crystal that really has none."], "caution": "Some of these results are doubtful; see the notes after them.", "structure": {"cell": {"a": 3.019, "c": 18.325}, "sites": [["Au", "3a", 0, 0, 0], ["Cr", "3b", 0, 0, 0.5], ["O", "6c", 0, 0, 0.1133]], "relaxed_in": "r²SCAN+U (U = 1 eV on Cr)", "starting_structure": "a calculated one from the Open Quantum Materials Database"}, "values": {"refractive_index_at_long_wavelengths": 2.82, "electronic_permittivity": 7.96, "refractive_index_at_589_nm": 3.16, "refractive_index_at_589_nm_by_polarisation": {"across c": 3.35, "along c": 2.73}, "birefringence_at_long_wavelengths": 0.378, "birefringence_at_589_nm": 0.623, "abbe_number": null, "onset_of_direct_absorption_at_1_per_μm_eV": 2.79, "onset_above_band_gap_eV": 0.54, "onset_of_direct_absorption_at_10_per_μm_eV": 2.81, "direct_absorption_at_589_nm_per_μm": 0, "efficiency_of_an_ideal_solar_cell_0.5_μm_thick_by_direct_absorption_percent": 5.7}, "ground_state": {"method": "r²SCAN+U", "program": "dft", "energy_above_hull_meV_per_atom": 0, "magnetic_order": "antiferromagnetic"}, "notes_on_the_results": {"notes": ["Every transition is moved up by 0.67 eV, which makes the least direct gap 2.79 eV, as in HSE06. The band gap in HSE06 is 2.25 eV, and without phonons nothing is absorbed between the two.", "The transition across r²SCAN+U's least direct gap is allowed: its Kane energy 2|p|²/m is 2.77 eV, as a mean over polarisations (4.1 across c and 0.19 along c).", "The polarisations' onsets lie close together: their spread, from where one reaches 1 per μm to where all do, is 0.02 eV.", "Up to 10 eV, the mean ε₂, smoothed by 0.1 eV, has peaks of 10 at 3.9 eV, 7.9 at 5.2 eV, 6.7 at 6.4 eV and 5.5 at 7.6 eV.", "The mean index rises by 0.4362 from 656 to 486 nm, for an Abbe number of 5.0, which doesn't count, since with phonons the crystal would absorb some of that light across its indirect gap.", "Sunlight (AM1.5G) offers 9.7 mA/cm² above the band gap of 2.25 eV, of which a film 500 nm thick on a mirror, with no reflection at its front, absorbs 3.2 by direct transitions. With only the radiative loss of a perfect absorber with that gap, a film's efficiency would be 5.7%. With so indirect a gap a real film also absorbs with a phonon's help, as silicon does, and could be far more efficient."]}, "run_times": {"this_property": ["HSE06 single point with band energies (8 atoms, 100 k-points, bands at 3 k-points, spin-polarised): 29 s on 16 vCPUs (Intel Xeon).", "r²SCAN+U single point with independent-particle optics (8 atoms, 800 k-points, 78 bands, k·p interpolation between the k-points, spin-polarised): 72 s on 4 vCPUs (Intel Xeon).", "r²SCAN+U single point with independent-particle optics (8 atoms, 800 k-points, 1 k-point for the optics, 22 empty bands, spin-polarised): 31 s on 4 vCPUs (Intel Xeon).", "Together these used 15 vCPU-minutes."]}}